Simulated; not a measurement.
{"material": "amorphous SiO₂/largely crystalline HfO₂ with an oxide layer of 75% P and 25% Pr", "family": "dipole layers between amorphous silica and largely crystalline hafnia", "design": {"dopant": "P", "codopant": "Pr", "share": 25}, "added_cations_1e14_per_cm2": {"P": 5.44, "Pr": 1.81}, "method": "Learned potentials made this structure. NEP89 quenched the two films, and PET-MAD relaxed them, and then, with every mass set to 25 u, melted the middle of the stack at 5000 K, held it at 3200 K for 4.5 ps, cooled it to 1400 K in 9 ps and then to 100 K, and relaxed it. r²SCAN in our DFT code at 500 eV (PAW, Γ point, dipole correction) then relaxed it for up to 12 steps, towards 0.12 eV/Å. Atoms tagged 0 stayed where the potentials put them, and those tagged 2 moved as one body. The undoped stacks' and crystalline oxides' values were calculated beforehand in our DFT code, with the same PAW files. A threshold shift is the vacuum step of a blank, which is the same stack with a layer of HfO₂, less this stack's. The learned potential is poor for open 4f shells, so it melted La in place of Pr, and only the DFT relaxation tells the two apart. There Pr is trivalent, with its 4f electrons held in the core, so their levels are left out of the gap. In trials with P alone, no chain of bonds joined the silica to the hafnia in 3 of 16 cells. The shift of such a cell is that of two separate faces with the oxide between them, and not of a bonded gate stack.", "check_against_measurements": "This method missed its check: for six elements, differences between mean shifts were 0.32 V off, where 0.25 was allowed and predicting no change gives 0.44. That supports a large change's direction, and not its size. The other quantities are unchecked. No measured shift was compared for P. No measured shift was compared for Pr.", "limits": "There is no silicon channel, gate metal or fixed charge, and the layer was put at the interface by hand. The potentials have no explicit long-range electrostatics. PET-MAD's energies favour large dipoles more than r²SCAN's do, so it probably exaggerates differences between layers. The slab's free faces can set its gap. The melt's height is fixed by an assumed volume for each oxide, which the added thickness mostly repeats.", "note": "This is one small glass. Its step scatters from glass to glass by 0.6 to 1.2 V, depending on the layer, so only the mean of many is a prediction. A state's shares are as our DFT code divides it among the atoms, and another division would give other shares.", "caution": "Some of these results are doubtful; see the notes after them.", "zero_of_the_shifts": "The blank only adds HfO₂ to HfO₂, which should shift nothing, yet its vacuum step lies 0.26 ± 0.05 V from that of the stack with no layer, for an unknown cause. So the zero of these shifts is unsure by about that much, and those from the blank were mostly more negative than the measured ones.", "threshold_shift_of_all_cells_V": {"mean": -0.481, "standard_error": 0.098, "cells": 127, "mean_from_the_stack_with_no_layer": -0.208}, "r2SCAN": {"vacuum_step_hafnia_less_silica_eV": -1.481, "slab_gap_eV": 3.766, "highest_filled_state_shares": {"Si": 0.0, "O": 0.95, "Hf": 0.05, "P": 0.0, "Pr": 0.0}, "lowest_empty_state_shares": {"Si": 0.0, "O": 0.4, "Hf": 0.6, "P": 0.0, "Pr": 0.0}, "threshold_shift_V": 0.063, "largest_force_left_eV_per_angstrom": 0.341, "dopants": {"P": {"effective_coordination_number": 3.92, "oxygen_bond_angstrom": 1.535, "share_of_its_oxygens_on_Si": 0.26, "share_of_its_oxygens_on_Hf": 0.57}, "Pr": {"effective_coordination_number": 4.19, "oxygen_bond_angstrom": 2.334, "share_of_its_oxygens_on_Si": 0.44, "share_of_its_oxygens_on_Hf": 0.33}}, "Si_O_Si_bridges": 44, "oxygens_on_one_Si": 9, "O_O_bonds": 0}, "structure_from_the_learned_potentials": {"cell_angstrom": [10.5, 10.5, 30.0], "elements": "Si O O Si Si Si Si O O Si Si O Si O O O O O O Si O O Si O O O O Si O Si O Si O O O O O O Si O O O Si O Si O Si Si O Si O Si Si O O Si O O O O O O O Si O Si O O O O O O O O O Hf Hf Hf O O O Hf O Hf O Hf O Hf Hf Hf O O O Hf O O Hf Hf O O Hf Hf O O O Hf O O Hf O O Hf O O O O O Hf Hf O O Hf O O Hf O O Hf Hf O O O O O O O O O O O Hf O O O O P O P P P P P O O O O O Pr O O O O O O O O O O O Pr", "tags": "00011000001101010111011001100101111101110100111110001101111001001010101012121222221222212211211211212121112211121121212211221222211121121121112211111111111111111111111111", "positions_angstrom": [[0.76, 0.581, 5.889], [4.452, 4.374, 8.055], [8.65, 3.185, 6.778], [2.964, 6.445, 13.479], [9.2, 4.325, 10.522], [4.683, 7.5, 6.589], [5.706, 1.906, 5.982], [0.191, 9.733, 6.596], [2.17, 0.05, 5.237], [8.631, 1.666, 6.189], [7.214, 6.578, 10.837], [4.217, 8.353, 10.439], [9.533, 9.768, 7.738], [8.666, 5.782, 10.766], [4.379, 6.017, 5.976], [7.678, 6.804, 12.591], [1.183, 1.844, 6.814], [10.337, 1.463, 11.279], [8.033, 3.304, 11.122], [7.345, 10.358, 12.478], [5.341, 3.475, 5.717], [3.924, 1.054, 9.878], [4.82, 4.59, 11.659], [3.704, 10.429, 7.492], [3.813, 7.754, 7.944], [2.341, 7.534, 12.415], [10.342, 7.188, 11.92], [9.352, 4.511, 7.382], [2.787, 3.875, 6.078], [9.192, 6.85, 13.036], [4.206, 8.718, 5.598], [7.137, 2.948, 12.419], [10.072, 10.048, 9.285], [6.843, 8.184, 10.867], [10.052, 10.445, 13.877], [7.651, 3.781, 13.784], [7.197, 1.58, 5.439], [5.812, 10.019, 9.1], [3.293, 4.318, 9.185], [5.948, 5.542, 11.059], [8.646, 0.603, 7.432], [3.871, 3.784, 10.598], [1.56, 3.396, 7.026], [2.054, 3.38, 8.571], [3.224, 7.476, 9.424], [1.914, 5.597, 14.294], [1.156, 7.996, 11.44], [0.381, 2.643, 12.253], [1.719, 7.93, 9.901], [7.62, 7.162, 7.737], [9.89, 1.242, 5.196], [4.726, 0.668, 8.522], [5.665, 9.144, 10.446], [3.621, 3.326, 18.977], [8.622, 8.436, 7.734], [10.032, 10.421, 10.866], [7.069, 6.636, 9.134], [0.032, 3.991, 11.414], [3.952, 5.416, 12.71], [9.582, 4.357, 8.978], [0.354, 4.46, 6.747], [0.829, 9.618, 11.541], [4.675, 0.869, 5.262], [4.265, 4.461, 6.431], [8.554, 10.074, 11.432], [3.661, 10.243, 5.867], [3.017, 5.876, 9.567], [8.454, 5.859, 7.153], [1.857, 2.334, 12.745], [5.608, 1.663, 7.599], [5.576, 3.303, 12.356], [6.298, 7.531, 6.85], [7.639, 4.922, 21.086], [6.529, 1.665, 24.802], [7.449, 8.658, 20.915], [5.091, 1.664, 23.276], [5.997, 1.996, 19.421], [10.346, 5.159, 23.272], [6.203, 10.413, 22.989], [8.974, 5.158, 24.74], [3.677, 6.919, 22.796], [10.341, 1.663, 23.273], [1.02, 4.874, 17.318], [5.088, 8.665, 23.282], [3.675, 10.417, 22.794], [7.676, 10.412, 24.374], [8.935, 3.404, 22.788], [3.392, 6.985, 20.56], [7.679, 6.911, 24.374], [7.679, 3.408, 24.372], [1.214, 9.757, 18.225], [9.525, 5.421, 13.934], [3.718, 8.669, 24.754], [0.791, 5.478, 19.123], [10.112, 5.312, 21.051], [8.929, 6.914, 22.789], [3.434, 10.194, 20.75], [8.435, 10.493, 20.744], [1.277, 8.664, 24.801], [7.703, 8.6, 18.199], [2.426, 6.914, 24.378], [9.267, 3.4, 20.671], [6.212, 3.412, 22.981], [10.067, 1.551, 21.144], [0.824, 3.303, 19.772], [2.752, 3.2, 20.752], [0.962, 3.411, 22.981], [6.534, 5.16, 24.802], [0.77, 1.155, 18.881], [4.125, 9.875, 18.928], [9.839, 7.032, 18.915], [2.428, 3.411, 24.375], [4.686, 1.779, 21.004], [2.309, 8.634, 20.844], [0.955, 6.913, 22.988], [4.867, 8.623, 21.177], [0.953, 10.414, 22.988], [8.763, 7.105, 20.709], [2.424, 10.415, 24.378], [8.97, 8.663, 24.744], [9.064, 3.935, 15.896], [6.042, 8.642, 19.357], [3.719, 1.664, 24.75], [3.684, 3.41, 22.792], [9.574, 8.863, 17.926], [6.204, 6.914, 22.99], [1.282, 5.161, 24.801], [10.34, 8.664, 23.274], [5.095, 5.161, 23.277], [2.058, 6.997, 18.834], [7.671, 9.606, 13.907], [9.893, 8.718, 21.165], [8.925, 10.414, 22.787], [4.402, 8.964, 16.336], [2.14, 1.231, 20.391], [6.53, 8.663, 24.804], [2.368, 5.183, 20.66], [7.596, 2.357, 17.442], [1.277, 1.667, 24.802], [7.735, 2.1, 20.49], [2.922, 8.592, 17.861], [6.841, 6.565, 19.599], [3.723, 5.162, 24.746], [8.969, 1.658, 24.747], [10.052, 2.986, 13.776], [9.168, 9.454, 14.511], [3.43, 9.877, 14.082], [3.464, 8.766, 15.136], [9.044, 4.03, 14.352], [8.911, 3.035, 17.416], [3.652, 2.538, 17.616], [6.406, 5.214, 20.209], [9.473, 0.078, 19.009], [6.609, 0.11, 19.651], [9.087, 4.058, 18.557], [3.732, 3.478, 16.435], [10.172, 2.176, 17.303], [1.618, 3.789, 15.582], [6.182, 4.085, 19.233], [5.103, 5.397, 21.061], [4.451, 7.397, 18.875], [5.815, 10.156, 11.812], [9.177, 9.458, 16.041], [3.901, 7.423, 14.415], [7.322, 1.43, 12.84], [2.126, 8.501, 15.881], [9.486, 7.937, 14.212], [2.309, 1.764, 17.533], [4.891, 1.664, 17.72], [3.228, 0.588, 12.01]]}, "structure_after_r2SCAN": {"cell_angstrom": [10.5, 10.5, 30.0], "elements": "Si O O Si Si Si Si O O Si Si O Si O O O O O O Si O O Si O O O O Si O Si O Si O O O O O O Si O O O Si O Si O Si Si O Si O Si Si O O Si O O O O O O O Si O Si O O O O O O O O O Hf Hf Hf O O O Hf O Hf O Hf O Hf Hf Hf O O O Hf O O Hf Hf O O Hf Hf O O O Hf O O Hf O O Hf O O O O O Hf Hf O O Hf O O Hf O O Hf Hf O O O O O O O O O O O Hf O O O O P O P P P P P O O O O O Pr O O O O O O O O O O O Pr", "tags": "00011000001101010111011001100101111101110100111110001101111001001010101012121222221222212211211211212121112211121121212211221222211121121121112211111111111111111111111111", "positions_angstrom": [[0.76, 0.581, 5.889], [4.452, 4.374, 8.055], [8.65, 3.185, 6.778], [2.775, 6.418, 13.273], [9.157, 4.265, 10.501], [4.683, 7.5, 6.589], [5.706, 1.906, 5.982], [0.191, 9.733, 6.596], [2.17, 0.05, 5.237], [8.631, 1.666, 6.189], [7.148, 6.618, 10.781], [4.16, 8.421, 10.418], [9.533, 9.768, 7.738], [8.5, 5.611, 11.021], [4.379, 6.017, 5.976], [7.601, 7.172, 12.424], [1.183, 1.844, 6.814], [10.488, 1.506, 11.188], [8.064, 3.138, 11.031], [7.346, 10.399, 12.443], [5.341, 3.475, 5.717], [3.904, 1.096, 9.83], [4.781, 4.631, 11.627], [3.704, 10.429, 7.492], [3.813, 7.754, 7.944], [2.239, 7.455, 12.128], [10.212, 7.276, 11.456], [9.352, 4.511, 7.382], [2.787, 3.875, 6.078], [9.159, 6.989, 12.688], [4.206, 8.718, 5.598], [7.135, 2.95, 12.348], [10.088, 10.08, 9.253], [6.842, 8.212, 10.483], [10.144, 10.647, 13.588], [7.695, 3.866, 13.636], [7.197, 1.58, 5.439], [5.804, 10.069, 9.086], [3.282, 4.333, 9.176], [5.81, 5.698, 11.042], [8.646, 0.603, 7.432], [3.86, 3.79, 10.574], [1.56, 3.396, 7.026], [2.054, 3.38, 8.571], [3.216, 7.494, 9.396], [1.622, 5.592, 13.933], [1.097, 8.022, 11.173], [0.427, 2.724, 12.185], [1.694, 8.011, 9.662], [7.62, 7.162, 7.737], [9.89, 1.242, 5.196], [4.726, 0.668, 8.522], [5.627, 9.181, 10.412], [3.967, 4.046, 18.431], [8.622, 8.436, 7.734], [10.035, 10.486, 10.819], [7.205, 6.436, 9.102], [0.048, 4.03, 11.322], [3.863, 5.372, 12.693], [9.582, 4.357, 8.978], [0.354, 4.46, 6.747], [0.849, 9.64, 11.424], [4.675, 0.869, 5.262], [4.265, 4.461, 6.431], [8.539, 10.178, 11.351], [3.661, 10.243, 5.867], [2.997, 5.895, 9.569], [8.454, 5.859, 7.153], [1.893, 2.469, 12.741], [5.608, 1.663, 7.599], [5.604, 3.381, 12.281], [6.298, 7.531, 6.85], [8.16, 5.369, 20.603], [7.121, 2.17, 24.282], [7.954, 9.072, 20.676], [5.683, 2.169, 22.756], [6.67, 2.413, 18.858], [10.938, 5.664, 22.752], [6.795, 10.918, 22.469], [9.566, 5.663, 24.22], [4.269, 7.424, 22.277], [10.933, 2.168, 22.753], [1.378, 5.185, 16.86], [5.68, 9.17, 22.762], [4.267, 10.922, 22.274], [8.268, 10.917, 23.854], [9.527, 3.908, 22.269], [3.97, 7.41, 20.096], [8.271, 7.416, 23.854], [8.272, 3.913, 23.852], [1.779, 10.302, 17.896], [9.467, 5.601, 13.601], [4.31, 9.174, 24.234], [1.389, 5.858, 18.622], [10.638, 5.799, 20.544], [9.521, 7.418, 22.27], [4.157, 10.769, 20.182], [9.001, 10.866, 20.232], [1.869, 9.169, 24.281], [8.603, 9.02, 18.302], [3.018, 7.418, 23.859], [9.796, 3.874, 20.204], [6.804, 3.917, 22.461], [10.667, 2.01, 20.612], [1.352, 3.773, 19.33], [3.358, 3.699, 20.28], [1.555, 3.916, 22.461], [7.127, 5.665, 24.282], [1.264, 1.699, 18.586], [4.852, 10.365, 18.379], [10.55, 7.419, 18.43], [3.02, 3.916, 23.855], [5.262, 2.299, 20.431], [2.998, 9.186, 19.979], [1.547, 7.418, 22.468], [5.426, 9.126, 20.7], [1.545, 10.919, 22.468], [9.321, 7.601, 20.131], [3.016, 10.92, 23.858], [9.562, 9.168, 24.224], [9.147, 4.286, 15.65], [6.646, 9.062, 19.004], [4.311, 2.169, 24.23], [4.276, 3.915, 22.273], [10.405, 9.298, 17.563], [6.796, 7.419, 22.471], [1.874, 5.666, 24.281], [10.932, 9.169, 22.754], [5.687, 5.666, 22.757], [2.721, 7.289, 18.348], [7.809, 9.69, 13.852], [10.466, 9.226, 20.549], [9.518, 10.919, 22.267], [4.506, 9.141, 15.829], [2.75, 1.722, 19.977], [7.122, 9.168, 24.284], [2.92, 5.646, 20.32], [8.065, 2.57, 17.178], [1.869, 2.172, 24.283], [8.277, 2.538, 20.1], [3.424, 9.037, 17.623], [7.411, 6.979, 19.063], [4.315, 5.667, 24.226], [9.561, 2.163, 24.227], [10.088, 3.125, 13.656], [9.361, 9.574, 14.243], [3.206, 9.852, 13.749], [3.343, 8.832, 14.87], [9.096, 4.232, 14.105], [9.307, 3.38, 17.031], [4.067, 3.15, 17.161], [6.954, 5.655, 19.703], [10.038, 0.63, 18.507], [7.16, 0.53, 19.235], [9.476, 4.397, 18.155], [4.05, 3.934, 15.879], [10.604, 2.608, 16.795], [1.819, 3.774, 15.254], [6.67, 4.525, 18.75], [5.661, 5.895, 20.556], [5.061, 7.849, 18.469], [5.84, 10.078, 11.814], [9.522, 9.54, 15.759], [3.629, 7.419, 14.255], [7.245, 1.453, 12.847], [2.139, 8.738, 15.83], [9.702, 8.103, 13.789], [2.754, 2.295, 17.166], [5.31, 2.311, 17.319], [2.989, 0.634, 11.846]]}, "notes_on_the_results": {"known_limit": "Where our DFT code holds a lanthanide's 4f shell in the core, it uses pslibrary's PAW files with an added f projector. That projector was set by agreement with VASP, so a repeat in VASP isn't wholly independent. "}, "run_times": ["melt and quench of 2 cells with the learned potential PET-MAD, 64 runs (170 atoms): 2,153 to 7,219 s each on 4 vCPUs (AMD EPYC, Intel Xeon).", "r²SCAN relaxation in our DFT code, 128 runs (170 atoms): 154 to 1,458 s each on 16 vCPUs (AMD EPYC, Intel Xeon).", "HSE06 single point in our DFT code, 4 runs (170 atoms): 589 to 889 s each on 16 vCPUs (AMD EPYC, Intel Xeon)."]}